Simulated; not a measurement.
{"formula": "KNaSe", "space_group": "Pnma", "property": "electronic permittivity and Born charges", "method": {"name": "HSE06 perturbation theory, with the ions held, on the structure from r²SCAN+rVV10", "program": "dft", "known_error": "In our tests of HSE06 on 19 crystals without moments, the electronic permittivity was typically 2% from the measured one, and at worst 35% too low."}, "notes": ["The indices and the reflectance, at normal incidence, hold well below the gap and above the vibrations, and the polarisability is by Clausius and Mossotti's relation. A single permittivity is a mean over directions, and the single index and the reflectance follow from the mean electronic permittivity. The principal indices are listed lowest first, and the birefringence is their spread.", "Tensors have x along a and y in the plane of a and b, and a Born tensor is that of the atom at its site's listed position, with a row for each direction of the field.", "The structure's stability wasn't tested in HSE06.", "The remaining notes are on the crystal's structure and ground state.", "The gap in r²SCAN+rVV10 is typically 20 to 30% too narrow, by our tests."], "caution": "Some of these results are doubtful; see the notes after them.", "structure": {"cell": {"a": 8.005, "b": 4.789, "c": 8.571}, "sites": [["K", "4c", 0.0108, 0.25, 0.1867], ["Na", "4c", 0.1471, 0.25, 0.5758], ["Se", "4c", 0.2801, 0.25, 0.8958]], "relaxed_in": "r²SCAN+rVV10", "starting_structure": "a measured one from the Crystallography Open Database"}, "values": {"electronic_permittivity": 3.62, "refractive_index": 1.9, "principal_refractive_indices": [1.901, 1.902, 1.908], "birefringence": 0.007, "reflectance_below_the_gap": 0.097, "electronic_polarisability_Å3_per_formula_unit": 9.15, "electronic_permittivity_tensor": [[3.62, 0, 0], [0, 3.62, 0], [0, 0, 3.64]], "born_charges_e": [{"site": "K", "mean": 1.08, "tensor": [[1.1, 0, -0.01], [0, 1.08, 0], [0.02, 0, 1.06]]}, {"site": "Na", "mean": 0.98, "tensor": [[0.94, 0, 0.06], [0, 0.99, 0], [0.03, 0, 1.0]]}, {"site": "Se", "mean": -2.06, "tensor": [[-2.04, 0, -0.06], [0, -2.07, 0], [-0.1, 0, -2.06]]}]}, "ground_state": {"method": "r²SCAN+rVV10", "program": "dft", "energy_above_hull_meV_per_atom": 0, "magnetic_order": "none"}, "notes_on_the_results": {"notes": ["Those differ slightly, which adds to the error of any difference between the runs, and can by itself fail a check.", "The field's k-mesh was a little too coarse. So HSE06's response is corrected by two thirds of the change that r²SCAN shows from that mesh to a converged one, since HSE06's electronic permittivity changed by about that share in our tests. Uncorrected, the mean electronic permittivity is 3.59."]}, "run_times": {"this_property": ["HSE06 single point (12 atoms, 16 k-points): 26 s on 16 vCPUs (Intel Xeon).", "HSE06 DFPT permittivity and Born charges with their ground state (12 atoms, 16 k-points): 22 min on 16 vCPUs (Intel Xeon).", "r²SCAN DFPT permittivity and Born charges with their ground state (12 atoms, 16 k-points): 3.2 min on 4 vCPUs (Intel Xeon).", "r²SCAN DFPT permittivity and Born charges with their ground state (12 atoms, 54 k-points, further k-points of its own for the field's response): 22 s on 16 vCPUs (AMD EPYC).", "Together these used 6.2 vCPU-hours."]}}